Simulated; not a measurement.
{"formula": "Y3Fe13B2", "space_group": "P6/mmm", "property": "magnetic ground state among collinear orders", "method": {"name": "r²SCAN", "program": "dft", "known_error": "On metals of V to Ni other than oxides and halides in our tests, it told rightly whether a magnet has a net moment or is an antiferromagnet in 82 of 96, made strong magnets' net moments 14% too large on average, and gave moments to 13 of 22 that have no magnetic order. Its competing phases and elements may have used any of our builds. Put on one zero, their energies agreed within 0.13 meV per atom in nine of ten, but about one magnetic run in fifty ended in another state."}, "notes": ["The moments are spins alone, and a site's is that within a sphere whose radius is about 0.4 of its atom's shortest bond.", "A label such as Y1 counts that element's sites, in the structure's order.", "Moments that are too large can reverse the polarisation's sign, as they do in iron.", "r²SCAN puts the magnetic metals Cr, Fe and Co too low in energy beside many of their compounds, so one that has been made can seem unstable, most of all where that element is among its competing phases.", "In our tests r²SCAN made most magnetic metals' net moments too large, a few by over half. A weak moment can be several times too large, and even a large one may not be real."], "caution": "Some of these results are doubtful; see the notes after them.", "values": {"magnetic_order": "ferromagnetic", "kind_of_order_is_decided_in_this_method": true, "net_moment_μB_per_formula_unit": 28.53, "magnetisation_T": 1.35, "site_moments_μB": {"Y1": -0.29, "Y2": -0.34, "Fe1": 2.72, "Fe2": 2.74, "Fe3": 2.24, "B": -0.2}, "spin_polarisation_at_fermi_level_percent": -29, "list_of_orders": [{"order": "parallel spins", "energy_meV_per_magnetic_atom": 0}, {"order": "spins opposed in none of the Fe2–Fe3 pairs at 2.48 Å, none of the Fe1–Fe2 pairs at 2.49 Å and all of the Fe3–Fe3 pairs at 3.01 Å", "energy_meV_per_magnetic_atom": 20}, {"order": "spins opposed in 1/3 of the Fe2–Fe3 pairs at 2.48 Å, none of the Fe1–Fe2 pairs at 2.49 Å and none of the Fe3–Fe3 pairs at 3.01 Å", "energy_meV_per_magnetic_atom": 127}, {"order": "spins opposed in all of the Fe2–Fe3 pairs at 2.48 Å, none of the Fe1–Fe2 pairs at 2.49 Å and all of the Fe3–Fe3 pairs at 3.01 Å", "energy_meV_per_magnetic_atom": 146}]}, "structure": {"cell": {"a": 5.075, "c": 11.049}, "sites": [["Y", "1a", 0, 0, 0], ["Y", "2e", 0, 0, 0.3219], ["Fe", "3g", 0.5, 0, 0.5], ["Fe", "4h", "1/3", "2/3", 0.3174], ["Fe", "6i", 0.5, 0, 0.1364], ["B", "2c", "1/3", "2/3", 0]], "relaxed_in": "r²SCAN", "starting_structure": "a guess, made by putting other elements into a known structure and scaling its cell"}, "ground_state": {"method": "r²SCAN", "program": "dft", "energy_above_hull_meV_per_atom": 28}, "notes_on_the_results": {"notes": ["By their coarse meshes of k-points, the list's energies can be several meV off.", "The polarisation is averaged over about 0.1 eV, and is negative since it favours the minority spin.", "The opposed moments on Y are too small to count in the order's name, and over 0.5 μB they would make it ferrimagnetic.", "This is the lowest state found from 21 collinear starts. The list's distances and energies, per Fe, are from rougher runs with fewer k-points, on the structure relaxed from parallel spins. With the two compared states relaxed and with the full k-points, the best other state lies 18.3 meV per Fe higher. The list leaves out further states, from +129 up."]}}